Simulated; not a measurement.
{"defect": "a vacancy of O", "place": "1.4 Å from the electrode's outer plane at interface 1", "stack": "amorphous Al₂O₃ between W(110) electrodes", "series": ["A vacancy of O, in a stack of amorphous Al₂O₃ between W(110) electrodes, by its depth", "A vacancy of O at the interface, for amorphous Al₂O₃ between electrodes, by the electrode"], "model": "The clean cell has 245 atoms and an area of 114 Å², with sides of 10.4 and 11.0 Å. It repeats the electrode and the oxide with no vacuum, so it's a shorted capacitor with two interfaces, whose outer planes of metal are 18.2 Å apart. The electrode is 5 atomic planes of bcc W(110). It has r²SCAN's lattice. The oxide has its exact formula, with no further oxygen for the electrode. So thin a glass lies partly in layers along the electrodes. The learned potential PET-MAD melted the oxide and cooled it over 19 ps to its bulk's density, with springs that kept the electrode whole and the layers from mixing. r²SCAN took the lowest of 3 such stacks, tried 42 local disturbances on it (none of the last round lowered it by over 0.06 eV), and relaxed its atoms and period. It is one model, and a real interface has many structures. A barrier comes from a straight line through the oxide's inner potentials, extended towards the metal, though in a glass they can bend. ", "method": "Plane-wave PAW DFT, with waves that fade out about a cutoff of 510 eV and end at 561, a shifted 2×2×1 k-mesh and 0.2 eV of Gaussian smearing, extrapolated to none. The meta-GGA r²SCAN relaxed all the atoms. The screened hybrid HSE06, the meta-GGA LAK and the GGA PBEsol are single points on its structures. Each functional's last run had a search for lower electronic states, and a free spin unless a note says otherwise. A hybrid gives the oxide the widest gap of these, and is the least suited to the metal. The learned potential PET-MAD relaxed 13 starts at this site. r²SCAN relaxed 3 of the resulting forms. Before r²SCAN's lowest form was chosen, another learned potential relaxed 64 distortions of the best so far, which gave no new form to try. The lattice is the clean stack's. Every formation energy includes r²SCAN's step to a 4×4×1 mesh, which is −0.03 eV. The oxide's band edges are its bulk's in the same functional, lined up by the potential at its inner atoms. A glass's lie in the tails of its bands. The cell is neutral, so any charge on the defect comes from the electrodes, whose Fermi level sets it. Every value is for this cell's 8.8 × 10¹³ defects per cm², with no correction to a lone defect. Inside the oxide that density favours smaller charges, lowers a positive defect's levels and raises a negative one's. No value has vibrations or temperature.", "known_errors": "Against 10 measured barriers for electrons, in stacks with stoichiometric interfaces, HSE06 was 1.34 eV off on average (42% of their size), mostly too low. That failed our check, as it did no better between like cases than predicting no change. Against 8 measured barriers for electrons, in stacks with oxidised interfaces, HSE06 was 0.80 eV off on average (25% of their size), mostly too low. That failed our check, as it did no better between like cases than predicting no change. A defect's shift of the barrier had the measured sign in 9 of 9 cases in HSE06, as a median over sites, though 7 of those medians were under 0.1 eV. No formation energy or size of a shift was checked. Where this model's barriers differ from a real gate's, a defect inside the oxide can take another charge there, and its energy differs by about its charge times that. In r²SCAN, doubling the cell's area (at one k-point) lowered the formation energies of charged defects inside the oxide by 0.07 to 0.21 eV in HfO₂ (four cases, averaging 3.5% of their mean size) and by 0.4 to 0.5 eV in SiO₂ (three, 23%). It moved two in amorphous Al₂O₃ by −0.1 and +0.7 eV, the second of which had rebuilt the small cell's glass, and two at an interface by up to 0.06 eV. A harder search, from other random starts, agreed within 0.02 eV in 22 of 23 sampled cases, and lowered one O vacancy in a glass by 1.4 eV (23%). Both used only PET-MAD. Further starts from another learned potential lowered 5 of 50 cases by over 0.1 eV, by a median of 0.4 eV (19%) and up to 4.8, and the method says whether this case had those. No search annealed, so a lower form can still be missed, above all in a glass.", "notes": ["The barrier's shift is this form's, and not the defect's in general. In r²SCAN another form, in which no atom has left its site, is 0.09 eV higher, and at this cell's density shifts it by −0.10 eV instead of −0.34.", "In HSE06, LAK and r²SCAN the program warned that some Bader basins are unstable, as they can be in a metal, so those atoms' charges are less sure."], "conventions": "A formation energy exchanges atoms with O₂ molecules. Edges and peaks count from the Fermi level, and the near atoms' places from the defect, with z rising through the oxide from interface 1 to 2. The barrier runs from the Fermi level to the oxide's conduction edge. The bands' shift fades towards a far electrode because the two are shorted. The barrier's shift follows that of the bands back to the nearer interface, and a positive one raises the electrode's effective work function. A peak is one in the density of Kohn–Sham states on the oxide's atoms near the defect, between −5 and +2.8 eV, and isn't a charge transition level. An orbital of both spins that lay wholly on those atoms would count as two states. The energy of moving this site's O atom elsewhere is the vacancy's formation energy plus that of the O in its new place, in a separate cell with r²SCAN's structure, so the two don't interact. A negative scavenging energy means that the electrode's interior would take it.", "the_site_in_the_clean_stack_in_r²SCAN": [{"atom": "O99", "bonds_angstrom": ["Al 2.03", "W 2.13", "W 2.21", "W 2.33"], "bader_charge": -1.4}], "formation_energy_eV": {"HSE06": 4.18, "LAK": 4.48, "r²SCAN": 4.5, "PBEsol": 4.46}, "scavenging_energies_eV": {"between the electrode's inner atoms": {"HSE06": 4.89, "LAK": 5.22, "r²SCAN": 4.8, "PBEsol": 4.54}}, "shift_of_that_barrier_eV": {"HSE06": -0.35, "LAK": -0.36, "r²SCAN": -0.34, "PBEsol": -0.3}, "agreement_of_the_functionals": {"formation_energy": "the same sign in all, with a spread of 0.32 eV, or 7% of its mean size", "shift_of_the_barrier": "the same sign in all, with a spread of 0.06 eV, or 18% of its mean size"}, "relaxed_structure": {"r²SCAN": {"bonds_angstrom": {"Al218": {"O103": 1.73, "O101": 1.74, "O128": 1.79, "O231": 1.81}, "W72": {"O118": 2.17, "W60": 2.66, "W68": 2.69, "W73": 2.76, "W55": 2.78, "W79": 2.82, "W56": 3.15, "W59": 3.18, "W75": 3.2}, "W79": {"O84": 2.1, "W80": 2.62, "W62": 2.66, "W59": 2.68, "W72": 2.82, "W78": 2.93, "W64": 3.08, "W55": 3.13, "W76": 3.18}, "W76": {"O118": 2.08, "W80": 2.6, "W50": 2.66, "W65": 2.67, "W59": 2.68, "W49": 3.05, "W60": 3.17, "W79": 3.18, "W66": 3.21}}, "distances_across_the_vacancy_angstrom": {"W72–W79": {"now": 2.82, "clean": 2.83}, "W72–W76": {"now": 2.82, "clean": 2.89}, "W79–W76": {"now": 3.18, "clean": 3.15}, "Al218–W79": {"now": 3.84, "clean": 3.47}, "Al218–W76": {"now": 4.01, "clean": 3.59}, "Al218–W72": {"now": 4.55, "clean": 4.12}}, "new_bonds_between_host_atoms_angstrom": {"W72–O118": 2.17}, "broken_bonds_angstrom": {"O160–Al188": 2.64}, "largest_move_of_a_host_atom_angstrom": {"beyond": 0.23}, "near_atoms_angstrom": {"O118": [-1.78, -0.51, -0.14], "W72": [-1.15, 1.09], "W79": [1.58, 0.41, -1.52], "W76": [-0.78, -1.71, -1.51], "Al218": [0.96, -0.94, 2.02], "Al105": [-2.05, -0.07, 1.55], "O128": [-0.8, -1.12, 2.29], "O101": [1.7, 0.64, 2.11], "O103": [1.42, -2.29, 1.05], "O84": [2.28, 1.95, -0.27], "W80": [1.77, -2.19, -1.35], "O97": [-1.96, 1.66, 1.84], "Al170": [2.17, 2.17, 1.46], "W59": [0.38, -0.63, -3.67], "W75": [1.25, 3.2, -1.57], "W77": [-3.47, -1.03, -1.42], "Al137": [0.52, -3.8, 0.89], "Al196": [-2.66, 2.93, 0.71], "O231": [1.71, -1.23, 3.64], "W55": [0.14, 2.13, -3.7], "W68": [-1.35, 3.77, -1.5], "W60": [-2.27, 0.08, -3.66], "W73": [-3.82, 1.77, -1.49], "W78": [4.4, -0.37, -1.36], "W65": [-0.55, -4.37, -1.41], "W62": [2.8, 1.41, -3.66], "W64": [3.05, -1.31, -3.62], "W50": [-2.03, -2.68, -3.65], "W49": [0.63, -3.35, -3.66], "W66": [-3.72, -1.4], "W56": [-2.52, 2.8, -3.73]}}}, "other_minima_without_the_electronic_search": {"r²SCAN": [{"eV_higher": 0.09}]}, "electrons": {"HSE06": {"those_edges_as_the_layer_of_defects_shifts_them_eV": {"valence": -4.15, "conduction": 1.29}, "peaks_that_it_adds_in_that_gap": "none found", "bader_electrons_gained_by_the_electrode": 0.98, "bader_charges": {"Al218": 2.56, "W72": 0.2, "W79": 0.15, "W76": 0.26}, "their_changes_from_the_clean_stack": {"Al218": -0.02, "W72": 0.04, "W79": -0.34, "W76": -0.27}, "spin_on_the_near_atoms_muB": 0.0, "shift_of_the_oxide's_bands_eV_by_distance_from_that_interface": {"4 Å": -0.19, "7 Å": -0.24, "9 Å": -0.19, "12 Å": -0.13, "14 Å": -0.07}}, "LAK": {"those_edges_as_the_layer_of_defects_shifts_them_eV": {"valence": -3.47, "conduction": 1.01}, "peaks_that_it_adds_in_that_gap": "none found", "bader_electrons_gained_by_the_electrode": 0.99, "bader_charges": {"Al218": 2.58, "W72": 0.2, "W79": 0.14, "W76": 0.26}, "their_changes_from_the_clean_stack": {"Al218": -0.02, "W72": 0.05, "W79": -0.33, "W76": -0.26}, "spin_on_the_near_atoms_muB": 0.0, "shift_of_the_oxide's_bands_eV_by_distance_from_that_interface": {"4 Å": -0.2, "7 Å": -0.24, "9 Å": -0.2, "12 Å": -0.14, "14 Å": -0.07}}, "r²SCAN": {"those_edges_as_the_layer_of_defects_shifts_them_eV": {"valence": -3.41, "conduction": 0.96}, "peaks_that_it_adds_in_that_gap": "none found", "bader_electrons_gained_by_the_electrode": 0.96, "bader_charges": {"Al218": 2.57, "W72": 0.2, "W79": 0.14, "W76": 0.26}, "their_changes_from_the_clean_stack": {"Al218": -0.02, "W72": 0.04, "W79": -0.33, "W76": -0.26}, "spin_on_the_near_atoms_muB": 0.0, "shift_of_the_oxide's_bands_eV_by_distance_from_that_interface": {"4 Å": -0.18, "7 Å": -0.23, "9 Å": -0.19, "12 Å": -0.13, "14 Å": -0.06}}, "PBEsol": {"those_edges_as_the_layer_of_defects_shifts_them_eV": {"valence": -3.02, "conduction": 0.59}, "peaks_that_it_adds_in_that_gap": "none found", "bader_electrons_gained_by_the_electrode": 0.9, "bader_charges": {"Al218": 2.52, "W72": 0.19, "W79": 0.16, "W76": 0.25}, "their_changes_from_the_clean_stack": {"Al218": -0.02, "W72": 0.02, "W79": -0.31, "W76": -0.26}, "spin_on_the_near_atoms_muB": 0.0, "shift_of_the_oxide's_bands_eV_by_distance_from_that_interface": {"4 Å": -0.16, "7 Å": -0.21, "9 Å": -0.17, "12 Å": -0.12, "14 Å": -0.05}}}, "run_times": ["search of the defect's forms with the learned potential PET-MAD, 3 runs (244 to 246 atoms): 229 to 319 s each on 16 vCPUs (Intel Xeon).", "relaxation with r²SCAN, 18 runs (244 to 246 atoms): 70 to 764 s each on 16 vCPUs (AMD EPYC, AMD EPYC 9755, Intel Xeon, Intel Xeon 6975P-C, Intel Xeon Platinum 8488C).", "single point with r²SCAN, 6 runs (244 to 246 atoms): 233 to 1,495 s each on 32 vCPUs (AMD EPYC, AMD EPYC 9755, Intel Xeon).", "relaxations with a learned potential, and not DFT, 3 runs (244 to 246 atoms): 9 to 14 s each on one shared H100.", "single point with HSE06 (245 atoms): 130 s on one H200.", "single point with HSE06, 3 runs (244 to 246 atoms): 120 to 156 s each on one H100.", "single point with LAK (245 atoms): 641 s on 32 vCPUs (AMD EPYC).", "single point with LAK, 3 runs (244 to 246 atoms): 38 to 48 s each on one H100.", "single point with PBEsol, 2 runs (244 to 245 atoms): 184 to 487 s each on 32 vCPUs (AMD EPYC, AMD EPYC 9755).", "survey of an interstitial's places with the learned potential PET-MAD, 2 runs (246 atoms): 132 to 157 s each on 16 vCPUs (AMD EPYC).", "single point with r²SCAN, 2 runs (246 atoms): 13 to 14 s each on one H100.", "single point with PBEsol, 2 runs (246 atoms): 23 s each on one H100.", "relaxation with r²SCAN (245 atoms): 15 s on one H100."]}